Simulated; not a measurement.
{"series": "A molecule breaks one of a surface atom's bonds (the proton's relay: none; the surface: Si(111), with one F on each top Si atom; the site: 1; the bond: to *Si (a back bond); the atom's end groups: F; the atom's bonds to the solid: 3)", "what_changes": "the etchant", "about": "These values are gathered from the members' own records, and the series may have further members that aren't given here. A pair of members is compared in the methods that have both. The methods disagree on it if two put it in opposite orders, each by more than any stated margin, and it's otherwise too close to tell if one is within that margin. Signs are counted likewise. A percentage is null where the mean size is within the margin. Agreement between methods doesn't show that they're right.", "quantities": [{"quantity": "the saddle's energy from the gas, in eV", "methods_and_checks": [{"for": ["ClF", "FNO", "F₂"], "about": "Plane-wave PAW DFT on slabs in the DFT code, with no zero-point terms. A learned potential proposed the structures, r²SCAN+rVV10 converged them, and any other method is a single point on those. Where 17 saddles from the same search were set against experiments, mostly for small molecules on silicon and metals, r²SCAN+rVV10's energy from the gas was off by 0.38 eV on average (70% of their mean size), and too low in 16. Against seven measured activation energies of eliminations from silanes, halodisilanes and germanes in the gas, r²SCAN+rVV10 with zero-point terms was off by 0.18 eV on average (8%), and missed our mark on the changes between like reactions (0.28 eV off, or about 100% of their mean size). On those molecules ωB97M-V (7%) and CCSD(T) (5%) met our marks. The highest step of one atom's removal didn't predict the measured activation energies of eight whole etches of Si and SiO₂, and missed our mark. Three of those, all by halogens or their atoms, had a stage for which no path to a stable product was found, and the other five were off by 0.8 eV on average (about 80%). RPBE has no dispersion term, so can put a state that dispersion binds, as it does a large adsorbed molecule, far too high. The methods' agreement is therefore also counted without it."}, {"for": ["HF", "NF₃"], "about": "Plane-wave PAW DFT on slabs in the DFT code, with no zero-point terms. A learned potential proposed the structures, r²SCAN+rVV10 converged them, and any other method is a single point on those. Where 17 saddles from the same search were set against experiments, mostly for small molecules on silicon and metals, r²SCAN+rVV10's energy from the gas was off by 0.38 eV on average (70% of their mean size), and too low in 16. Against seven measured activation energies of eliminations from silanes, halodisilanes and germanes in the gas, r²SCAN+rVV10 with zero-point terms was off by 0.18 eV on average (8%), and missed our mark on the changes between like reactions (0.28 eV off, or about 100% of their mean size). On those molecules ωB97M-V (7%) and CCSD(T) (5%) met our marks. The highest step of one atom's removal didn't predict the measured activation energies of eight whole etches of Si and SiO₂, and missed our mark. Three of those, all by halogens or their atoms, had a stage for which no path to a stable product was found, and the other five were off by 0.8 eV on average (about 80%). RPBE has no dispersion term, so can put a state that dispersion binds, as it does a large adsorbed molecule, far too high. The methods' agreement is therefore also counted without it. A value “on a cluster” is a hybrid's on the slab, corrected to the named method on a cluster that is cut from it, and so isn't independent of that hybrid's."}], "members": [{"member": "ClF", "note": "No path was found. A search for the etchant's first reaction there has a record of its own. In its product one of the etchant's halogens bridges two atoms."}, {"member": "FNO", "note": "Its own record lists a doubt. One of its states has partly filled levels, and so no true spin state.", "r²SCAN+rVV10": -0.34, "HSE06-D3(BJ)": -0.05, "rev-vdW-DF2": -0.27, "RPBE": 0.32}, {"member": "F₂", "note": "No path was found. A search for the etchant's first reaction there has a record of its own. In the surface after the step F74 lies 1.7 Å under Si46, where it may not get directly from the gas."}, {"member": "HF", "note": "Its own record lists a doubt.", "r²SCAN+rVV10": 1.4, "CCSD(T) on a cluster": 1.8, "HSE06-D3(BJ)": 1.67, "rev-vdW-DF2": 1.47, "RPBE": 1.93, "ωB97M-V": 1.63}, {"member": "NF₃", "note": "Only a part of the step has a saddle. One of its states has partly filled levels, and so no true spin state. In its product one of the etchant's halogens bridges two atoms."}], "agreement": {"margin": 0.03, "all methods but RPBE and CCSD(T) on a cluster": {"on_each_member's_sign": {"agree": 2, "disagree": 0}, "on_each_pair's_order": {"agree": 1, "disagree": 0}}, "all methods": {"on_each_member's_sign": {"agree": 1, "disagree": 1}, "on_each_pair's_order": {"agree": 1, "disagree": 0}}, "HSE06-D3(BJ) against r²SCAN+rVV10": {"on_each_member's_sign": {"agree": 2, "disagree": 0}, "on_each_pair's_order": {"agree": 1, "disagree": 0}, "mean_difference": 0.28, "mean_absolute_difference_as_percent_of_the_mean_size": 32.2, "mean_absolute_difference_in_changes_between_members_as_percent_of_their_mean_size": 1.1}, "rev-vdW-DF2 against r²SCAN+rVV10": {"on_each_member's_sign": {"agree": 2, "disagree": 0}, "on_each_pair's_order": {"agree": 1, "disagree": 0}, "mean_difference": 0.07, "mean_absolute_difference_as_percent_of_the_mean_size": 8.0, "mean_absolute_difference_in_changes_between_members_as_percent_of_their_mean_size": 0.0}, "RPBE against r²SCAN+rVV10": {"on_each_member's_sign": {"agree": 1, "disagree": 1}, "on_each_pair's_order": {"agree": 1, "disagree": 0}, "mean_difference": 0.595, "mean_absolute_difference_as_percent_of_the_mean_size": 68.4, "mean_absolute_difference_in_changes_between_members_as_percent_of_their_mean_size": 7.5}}}, {"quantity": "the adsorption energy, in eV", "methods_and_checks": [{"for": ["ClF", "FNO"], "about": "Plane-wave PAW DFT on slabs in the DFT code, with no zero-point terms. A learned potential proposed the structures, r²SCAN+rVV10 converged them, and any other method is a single point on those. Where 17 saddles from the same search were set against experiments, mostly for small molecules on silicon and metals, r²SCAN+rVV10's energy from the gas was off by 0.38 eV on average (70% of their mean size), and too low in 16. Against seven measured activation energies of eliminations from silanes, halodisilanes and germanes in the gas, r²SCAN+rVV10 with zero-point terms was off by 0.18 eV on average (8%), and missed our mark on the changes between like reactions (0.28 eV off, or about 100% of their mean size). On those molecules ωB97M-V (7%) and CCSD(T) (5%) met our marks. The highest step of one atom's removal didn't predict the measured activation energies of eight whole etches of Si and SiO₂, and missed our mark. Three of those, all by halogens or their atoms, had a stage for which no path to a stable product was found, and the other five were off by 0.8 eV on average (about 80%). RPBE has no dispersion term, so can put a state that dispersion binds, as it does a large adsorbed molecule, far too high. The methods' agreement is therefore also counted without it."}, {"for": ["HF", "NF₃"], "about": "Plane-wave PAW DFT on slabs in the DFT code, with no zero-point terms. A learned potential proposed the structures, r²SCAN+rVV10 converged them, and any other method is a single point on those. Where 17 saddles from the same search were set against experiments, mostly for small molecules on silicon and metals, r²SCAN+rVV10's energy from the gas was off by 0.38 eV on average (70% of their mean size), and too low in 16. Against seven measured activation energies of eliminations from silanes, halodisilanes and germanes in the gas, r²SCAN+rVV10 with zero-point terms was off by 0.18 eV on average (8%), and missed our mark on the changes between like reactions (0.28 eV off, or about 100% of their mean size). On those molecules ωB97M-V (7%) and CCSD(T) (5%) met our marks. The highest step of one atom's removal didn't predict the measured activation energies of eight whole etches of Si and SiO₂, and missed our mark. Three of those, all by halogens or their atoms, had a stage for which no path to a stable product was found, and the other five were off by 0.8 eV on average (about 80%). RPBE has no dispersion term, so can put a state that dispersion binds, as it does a large adsorbed molecule, far too high. The methods' agreement is therefore also counted without it. A value “on a cluster” is a hybrid's on the slab, corrected to the named method on a cluster that is cut from it, and so isn't independent of that hybrid's."}], "members": [{"member": "ClF", "note": "Its own record lists a doubt. A search for the etchant's first reaction there has a record of its own. In its product one of the etchant's halogens bridges two atoms.", "r²SCAN+rVV10": -0.18, "HSE06-D3(BJ)": -0.11, "rev-vdW-DF2": -0.12, "RPBE": 0.22, "ωB97M-V": -0.14}, {"member": "FNO", "note": "Its own record lists a doubt. One of its states has partly filled levels, and so no true spin state.", "r²SCAN+rVV10": -0.37, "HSE06-D3(BJ)": -0.14, "rev-vdW-DF2": -0.25, "RPBE": 0.32}, {"member": "HF", "note": "Its own record lists a doubt.", "r²SCAN+rVV10": -0.17, "CCSD(T) on a cluster": -0.1, "HSE06-D3(BJ)": -0.08, "rev-vdW-DF2": -0.09, "RPBE": 0.16, "ωB97M-V": -0.13}, {"member": "NF₃", "note": "Its own record lists a doubt. One of its states has partly filled levels, and so no true spin state. In its product one of the etchant's halogens bridges two atoms.", "r²SCAN+rVV10": -0.19, "HSE06-D3(BJ)": -0.1, "rev-vdW-DF2": -0.12, "RPBE": 0.18, "ωB97M-V on a cluster": -0.12}], "agreement": {"margin": 0.03, "all methods but RPBE and CCSD(T) on a cluster and ωB97M-V on a cluster": {"on_each_member's_sign": {"agree": 4, "disagree": 0}, "on_each_pair's_order": {"agree": 2, "disagree": 0, "too_close_to_tell": 4}}, "all methods": {"on_each_member's_sign": {"agree": 0, "disagree": 4}, "on_each_pair's_order": {"agree": 0, "disagree": 3, "too_close_to_tell": 3}}, "HSE06-D3(BJ) against r²SCAN+rVV10": {"on_each_member's_sign": {"agree": 4, "disagree": 0}, "on_each_pair's_order": {"agree": 2, "disagree": 0, "too_close_to_tell": 4}, "mean_difference": 0.12, "mean_absolute_difference_as_percent_of_the_mean_size": 52.7, "mean_absolute_difference_in_changes_between_members_as_percent_of_their_mean_size": 78.7}, "rev-vdW-DF2 against r²SCAN+rVV10": {"on_each_member's_sign": {"agree": 4, "disagree": 0}, "on_each_pair's_order": {"agree": 3, "disagree": 0, "too_close_to_tell": 3}, "mean_difference": 0.0825, "mean_absolute_difference_as_percent_of_the_mean_size": 36.3, "mean_absolute_difference_in_changes_between_members_as_percent_of_their_mean_size": 31.1}, "ωB97M-V against r²SCAN+rVV10": {"on_each_member's_sign": {"agree": 2, "disagree": 0}, "on_each_pair's_order": {"agree": 0, "disagree": 0, "too_close_to_tell": 1}, "mean_difference": 0.04, "mean_absolute_difference_as_percent_of_the_mean_size": 22.9, "mean_absolute_difference_in_changes_between_members_as_percent_of_their_mean_size": null}, "RPBE against r²SCAN+rVV10": {"on_each_member's_sign": {"agree": 0, "disagree": 4}, "on_each_pair's_order": {"agree": 0, "disagree": 3, "too_close_to_tell": 3}, "mean_difference": 0.448, "mean_absolute_difference_as_percent_of_the_mean_size": 196.7, "mean_absolute_difference_in_changes_between_members_as_percent_of_their_mean_size": 182.0}}}, {"quantity": "the reaction energy, in eV", "methods_and_checks": [{"for": ["ClF", "FNO", "F₂"], "about": "Plane-wave PAW DFT on slabs in the DFT code, with no zero-point terms. A learned potential proposed the structures, r²SCAN+rVV10 converged them, and any other method is a single point on those. Where 17 saddles from the same search were set against experiments, mostly for small molecules on silicon and metals, r²SCAN+rVV10's energy from the gas was off by 0.38 eV on average (70% of their mean size), and too low in 16. Against seven measured activation energies of eliminations from silanes, halodisilanes and germanes in the gas, r²SCAN+rVV10 with zero-point terms was off by 0.18 eV on average (8%), and missed our mark on the changes between like reactions (0.28 eV off, or about 100% of their mean size). On those molecules ωB97M-V (7%) and CCSD(T) (5%) met our marks. The highest step of one atom's removal didn't predict the measured activation energies of eight whole etches of Si and SiO₂, and missed our mark. Three of those, all by halogens or their atoms, had a stage for which no path to a stable product was found, and the other five were off by 0.8 eV on average (about 80%). RPBE has no dispersion term, so can put a state that dispersion binds, as it does a large adsorbed molecule, far too high. The methods' agreement is therefore also counted without it."}, {"for": ["HF", "NF₃"], "about": "Plane-wave PAW DFT on slabs in the DFT code, with no zero-point terms. A learned potential proposed the structures, r²SCAN+rVV10 converged them, and any other method is a single point on those. Where 17 saddles from the same search were set against experiments, mostly for small molecules on silicon and metals, r²SCAN+rVV10's energy from the gas was off by 0.38 eV on average (70% of their mean size), and too low in 16. Against seven measured activation energies of eliminations from silanes, halodisilanes and germanes in the gas, r²SCAN+rVV10 with zero-point terms was off by 0.18 eV on average (8%), and missed our mark on the changes between like reactions (0.28 eV off, or about 100% of their mean size). On those molecules ωB97M-V (7%) and CCSD(T) (5%) met our marks. The highest step of one atom's removal didn't predict the measured activation energies of eight whole etches of Si and SiO₂, and missed our mark. Three of those, all by halogens or their atoms, had a stage for which no path to a stable product was found, and the other five were off by 0.8 eV on average (about 80%). RPBE has no dispersion term, so can put a state that dispersion binds, as it does a large adsorbed molecule, far too high. The methods' agreement is therefore also counted without it. A value “on a cluster” is a hybrid's on the slab, corrected to the named method on a cluster that is cut from it, and so isn't independent of that hybrid's."}], "members": [{"member": "ClF", "note": "Other bonds changed too, so its value isn't this step's. A search for the etchant's first reaction there has a record of its own. In its product one of the etchant's halogens bridges two atoms."}, {"member": "FNO", "note": "Other bonds changed too, so its value isn't this step's. One of its states has partly filled levels, and so no true spin state."}, {"member": "F₂", "note": "Its own record lists a doubt. A search for the etchant's first reaction there has a record of its own. In the surface after the step F74 lies 1.7 Å under Si46, where it may not get directly from the gas.", "r²SCAN+rVV10": -6.84, "HSE06-D3(BJ)": -6.49, "rev-vdW-DF2": -6.41, "RPBE": -5.57, "ωB97M-V": -6.97}, {"member": "HF", "note": "Its own record lists a doubt.", "r²SCAN+rVV10": -0.58, "CCSD(T) on a cluster": -0.46, "HSE06-D3(BJ)": -0.31, "rev-vdW-DF2": -0.4, "RPBE": 0.1, "ωB97M-V": -0.57}, {"member": "NF₃", "note": "Its own record lists a doubt. One of its states has partly filled levels, and so no true spin state. It's to the lowest product found, which is at another bond or site than the path.", "r²SCAN+rVV10": -1.39, "HSE06-D3(BJ)": -0.86, "rev-vdW-DF2": -1.11, "RPBE": 0.08, "ωB97M-V on a cluster": -1.2}], "agreement": {"margin": 0.03, "all methods but RPBE and CCSD(T) on a cluster and ωB97M-V on a cluster": {"on_each_member's_sign": {"agree": 3, "disagree": 0}, "on_each_pair's_order": {"agree": 3, "disagree": 0}}, "all methods": {"on_each_member's_sign": {"agree": 1, "disagree": 2}, "on_each_pair's_order": {"agree": 2, "disagree": 0, "too_close_to_tell": 1}}, "HSE06-D3(BJ) against r²SCAN+rVV10": {"on_each_member's_sign": {"agree": 3, "disagree": 0}, "on_each_pair's_order": {"agree": 3, "disagree": 0}, "mean_difference": 0.383, "mean_absolute_difference_as_percent_of_the_mean_size": 13.1, "mean_absolute_difference_in_changes_between_members_as_percent_of_their_mean_size": 4.2}, "rev-vdW-DF2 against r²SCAN+rVV10": {"on_each_member's_sign": {"agree": 3, "disagree": 0}, "on_each_pair's_order": {"agree": 3, "disagree": 0}, "mean_difference": 0.297, "mean_absolute_difference_as_percent_of_the_mean_size": 10.1, "mean_absolute_difference_in_changes_between_members_as_percent_of_their_mean_size": 4.0}, "ωB97M-V against r²SCAN+rVV10": {"on_each_member's_sign": {"agree": 2, "disagree": 0}, "on_each_pair's_order": {"agree": 1, "disagree": 0}, "mean_difference": -0.06, "mean_absolute_difference_as_percent_of_the_mean_size": 1.9, "mean_absolute_difference_in_changes_between_members_as_percent_of_their_mean_size": 2.2}, "RPBE against r²SCAN+rVV10": {"on_each_member's_sign": {"agree": 1, "disagree": 2}, "on_each_pair's_order": {"agree": 2, "disagree": 0, "too_close_to_tell": 1}, "mean_difference": 1.14, "mean_absolute_difference_as_percent_of_the_mean_size": 38.8, "mean_absolute_difference_in_changes_between_members_as_percent_of_their_mean_size": 12.6}}}]}